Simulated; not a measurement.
{"formula": "Na3Si17", "space_group": "Fd-3m", "property": "sound speeds, the Debye temperature, and rough estimates of the thermal conductivity", "method": {"name": "Christoffel's equation for sound, starting from the crystal as relaxed in vdW-DF2", "program": "VASP 6.6.1", "run_in": "vdW-DF2", "by_quantity": ["Debye temperature, longitudinal speed of sound, transverse speed of sound: vdW-DF2, from the elastic constants"], "in_general": "The elastic constants, from strained cells in the ground state's own method, give the speeds and the Debye temperature. Cahill's model gives the conductivity of a glass, and Slack's formula a rough one for the crystal, with no scattering calculated and the anharmonicity guessed from Poisson's ratio. In our test on 51 measured crystals, with r²SCAN's elastic constants, Slack's was typically off by a factor of 2.6, either way. The ground state's own program gives the stresses. Our own scripts fit the elastic constants to them, and apply the published formulas."}, "caution": "Some of these results are doubtful; see the notes after them.", "structure": {"origin_choice": 2, "cell": {"a": 15.037}, "sites": [["Na", "8a", 0.125, 0.125, 0.125], ["Na", "16d", 0.5, 0.5, 0.5], ["Si", "8b", 0.375, 0.375, 0.375], ["Si", "32e", 0.2822, 0.2822, 0.2822], ["Si", "96g", 0.0672, 0.0672, 0.8711]], "relaxed_in": "vdW-DF2", "starting_structure": "a measured one from the Crystallography Open Database"}, "values": {"longitudinal_sound_speed_of_a_polycrystal_in_km/s": 7.43, "shear_sound_speed_of_a_polycrystal_in_km/s": 4.5, "Debye_mean_of_the_sound_speeds_in_km/s": 4.97, "highest_sound_speed_in_any_direction_in_km/s": 7.45, "lowest_sound_speed_in_any_direction_in_km/s": 4.46, "acoustic_impedance_of_a_polycrystal_in_MRayl": 15.9, "Debye_temperature_from_the_elastic_constants_in_K": 534, "least_lattice_thermal_conductivity_at_300_K_by_Cahill's_model_in_W/(m_K)": 1.0, "lattice_thermal_conductivity_at_300_K_by_Slack's_formula_in_W/(m_K)": null}, "notes_on_the_results": {"notes": ["Sound, from the elastic constants by VASP's vdW-DF2: in a polycrystal 7.43 km/s lengthwise and 4.50 in shear, from a bulk modulus of 60.3 GPa, a shear modulus of 43.2 GPa and a density of 2.13 g/cm³. Its acoustic impedance is 15.9 MRayl.", "The three waves' speeds in km/s are 7.40, 4.53 and 4.53 along a. Over all directions they range from 4.46 to 7.45.", "Debye temperature: 534 K, from a mean speed of 4.97 km/s, which is over the single crystal's directions and weights the slowest waves most.", "Cahill's model gives 1.00 W/(m K) at 300 K for the conductivity that its lattice would have as a glass, which is roughly the least that it could have.", "In vdW-DF2 it is a metal, whose electrons carry and scatter heat, so Slack's estimate is left out.", "A strain moves atoms by up to 0.14 Å, so a constant may depend on the strain's size."]}, "run_times": {"this_calculation": ["The learned potential PET-OMat, finite-difference Hessian to precondition DFT's relaxation, 3 runs (40 atoms): 10 to 13 s each on 4 vCPUs (AMD EPYC), summing to 36 s.", "VASP, vdW-DF2 relaxation in a fixed cell for the elastic constants, 3 runs (40 atoms, 6×6×6 k-mesh): from 7.0 min (2 steps) to 47 min (8 steps) on 32 vCPUs (AMD EPYC), summing to 99 min.", "VASP, vdW-DF2 single point for the elastic constants (40 atoms, 6×6×6 k-mesh): 4.5 min on 32 vCPUs (AMD EPYC).", "Together these used 55 vCPU-hours."]}}